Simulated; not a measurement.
{"formula": "Na3CrCl6", "space_group": "P-31c", "property": "orbital make-up of the electronic states", "method": {"name": "r²SCAN+U (U = 1 eV on Cr), with Löwdin's projections of the states", "program": "our DFT code", "known_error": "In our tests on eleven compounds of Cr to Ni, VASP's U, which acts on other orbitals than our DFT code's, gave the d states 1 to 9 points more of the valence edge, in one made the lowest empty state another band's, and moved the d states' centre up by up to 0.4 eV and the anion's p down by up to 0.6 in the five where those were compared, while another choice of orbitals often changes a share by 10 to 60% of itself."}, "notes": ["Our DFT code projects the states on free atoms' orbitals, made orthogonal by Löwdin's method, and our own script averages over energy, so counts and shares are approximate.", "A shell's centre is the mean energy of the middle 80% of its filled states, over all its element's atoms, and its marks are the means around their 10% and 90% points. Its count includes its share of the bonds, so a formally empty shell has one too.", "Energies are from the valence-band top, and states are counted down to −17 eV. A shell may have gaps between its marks, so its centre is a mean and needn't be a level. Weight in a distant band can pull a mark far out, and the centre too.", "The U lowers the filled states of the shell that it acts on and raises the empty ones, so these figures depend on its size.", "The shares of the highest filled and the lowest empty state are means over any states that are degenerate with them. Those within 0.3 eV can differ, since a flatter band nearby can outweigh that state.", "The rest of the states lies in shells that aren't named, such as most elements' outer s, or in no orbital, as between the atoms. Most metals' empty p shells aren't projected on, so their neighbours' counts and shares take in part of that weight.", "The remaining notes are on the crystal's structure and ground state.", "In our tests on five chlorides and bromides, the gap in r²SCAN with a U was up to 1.5 eV too narrow.", "r²SCAN+U can choose the wrong magnetic order, or give one to a crystal that really has none."], "caution": "The crystal's structure or ground state is in some doubt; see the notes after the results.", "structure": {"cell": {"a": 6.801, "c": 12.055}, "sites": [["Na", "2a", 0, 0, 0.25], ["Na", "4f", "1/3", "2/3", 0.5408], ["Cr", "2c", "1/3", "2/3", 0.25], ["Cl", "12i", 0.0562, 0.379, 0.1344]], "relaxed_in": "r²SCAN+U (U = 1 eV on Cr)", "starting_structure": "a calculated one from the Materials Project"}, "values": {"filled_shells": {"Cr 3d": {"electrons_per_atom": 4.4, "centre_eV": -1.71, "lower_mark_eV": -4.0, "upper_mark_eV": -0.1}, "Cl 3p": {"electrons_per_atom": 5.6, "centre_eV": -1.33, "lower_mark_eV": -2.7, "upper_mark_eV": -0.3}}, "shares_within_0.3_eV_of_the_valence_band_top_percent": {"Cl 3p": 76, "Cr 3d": 23, "the rest": 2}, "shares_within_0.3_eV_of_the_conduction_band_bottom_percent": {"Cr 3d": 61, "Cl 3p": 33, "the rest": 6}, "shares_of_the_highest_filled_state_percent": {"Cl 3p": 56, "Cr 3d": 42, "the rest": 2}, "shares_of_the_lowest_empty_state_percent": {"Cr 3d": 63, "Cl 3p": 31, "the rest": 6}, "other_spins_edge_below_the_valence_band_top_eV": 0.19, "other_spins_edge_above_the_conduction_band_bottom_eV": 1.37, "top_and_bottom_have_opposite_spins": false}, "ground_state": {"method": "r²SCAN+U", "program": "our DFT code", "energy_above_hull_meV_per_atom": 2, "magnetic_order": "ferromagnetic", "kind_of_order_is_decided_in_this_method": false}, "notes_on_the_results": {"notes": ["The remaining notes are on the crystal's structure and ground state.", "The magnetic order is undecided, since the lowest states are too close to rank with confidence.", "The gap depends on the order: in r²SCAN+U and on the same k-points, another state, with opposed spins and no net moment, has a gap that is 0.05 eV wider."]}, "run_times": {"this_property": ["Our DFT code, r²SCAN+U single point with density of states (20 atoms, 75 k-points, 500-point k-mesh for the density of states, spin-polarised): 57 s on 16 vCPUs (AMD EPYC)."]}}